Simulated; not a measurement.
{"material": "Ta(110) on WSi₂(101) (molybdenum disilicide structure)", "family": "metal films on ceramics with which they would react", "design": {"metal": "Ta(110)", "substrate": "WSi2(101)"}, "interface": "Ta(110) on WSi₂(101) (molybdenum disilicide structure)", "metal_structure": "bcc", "model": "A clean film on a clean face, at 0 K. It is strained to a common cell with at least six of its atoms to a layer, and never to a smaller one or a multiple of that, even where the two lattices match, so it usually meets the face at many different sites. The work of adhesion is the work to part them, or twice the metal's surface energy if that is less. The contact angle follows from it by the Young–Dupré equation.", "method": "r²SCAN+rVV10 with PAW at 450 eV, in the DFT code. The learned potential PET-MAD searched for the face's reconstruction and the film's placing, and DFT relaxed the lowest that it found, with the ceramic's lower half held and the film's outer layers rigid. There is no dipole correction. Each material's crystal and surface energy, and an insulator's band edges, were calculated once beforehand, and aren't among this design's timed runs.", "check_against_measurements": {"summary": "This method failed its check. On 45 pairs that would react, changes in the work of adhesion were 1.3 J/m² from those of liquid drops, mostly read at second hand, where 0.45 was allowed and predicting none gives 0.94. Under half of the large changes had the right sign. The drops' works were divided by 0.78, for temperature. A real drop lies on the products of its reaction, while this film lies on the unreacted crystal. The angle was not scored, and the height and any barrier are unchecked.", "properties": {}}, "work_of_adhesion_J_per_m2": 4.32, "work_to_part_J_per_m2": 4.32, "work_to_part_before_sides_relax_J_per_m2": 4.84, "work_to_part_by_PET_MAD_J_per_m2": 3.96, "given_back_as_sides_relax_J_per_m2": {"film": 0.28, "ceramic": 0.25}, "contact_angle_degrees": 59, "metal_surface_energy_J_per_m2": 2.86, "ceramic_surface_energy_mean_of_both_faces_J_per_m2": 2.57, "first_layer_above_highest_ceramic_atom_angstrom": 1.93, "first_layer_to_nearest_ceramic_atom": {"Ta–Si": {"least_angstrom": 2.44, "mean_angstrom": 2.58, "film_atoms": 11, "film_atoms_near_the_least": 11, "near_means_within_angstrom": 0.35}, "Ta–W": {"least_angstrom": 2.85, "mean_angstrom": 3.21, "film_atoms": 11, "film_atoms_near_the_least": 6, "near_means_within_angstrom": 0.35}}, "in_the_top_angstrom_of_a_cell_of_the_bare_face": "1 Si and 1 W", "area_angstrom2": 81.1, "film_principal_strains": [-0.008, -0.0327], "angle_as_laid_between_film_shortest_in_plane_bond_and_face_shortest_repeat_degrees": 33.3, "k_mesh": [6, 2, 1], "crystals": ["WSi₂ is indexed in I4/mmm, with a = 3.205 Å, c = 7.796 Å, as DFT relaxed it. It started from the Crystallography Open Database's entry 1532195, which PET-MAD relaxed first."], "structure_relaxed_by_PET_MAD": {"cell_angstrom": [[-3.369, 2.996, 0.0], [-13.575, -11.984, 0.0], [0.0, 0.0, 27.812]], "elements": ["Si", "Si", "Si", "Si", "Si", "Si", "W", "W", "W", "W", "W", "W", "Si", "Si", "Si", "Si", "Si", "Si", "Si", "Si", "Si", "Si", "Si", "Si", "W", "W", "W", "W", "W", "W", "Si", "Si", "Si", "Si", "Si", "Si", "Si", "Si", "Si", "Si", "Si", "Si", "W", "W", "W", "W", "W", "W", "Si", "Si", "Si", "Si", "Si", "Si", "Ta", "Ta", "Ta", "Ta", "Ta", "Ta", "Ta", "Ta", "Ta", "Ta", "Ta", "Ta", "Ta", "Ta", "Ta", "Ta", "Ta", "Ta", "Ta", "Ta", "Ta", "Ta", "Ta", "Ta", "Ta", "Ta", "Ta", "Ta", "Ta", "Ta", "Ta", "Ta", "Ta", "Ta", "Ta", "Ta", "Ta", "Ta", "Ta", "Ta", "Ta", "Ta", "Ta", "Ta"], "positions_angstrom": [[-12.332, -10.742, 5.5], [-10.053, -4.75, 5.5], [-11.192, -7.746, 5.5], [-5.544, -4.75, 5.5], [-3.265, 1.242, 5.5], [-4.405, -1.754, 5.5], [-13.482, -6.877, 6.45], [-7.833, -3.881, 6.45], [-8.973, -6.877, 6.45], [-6.694, -0.885, 6.45], [-14.621, -9.873, 6.45], [-2.185, -0.885, 6.45], [-12.398, -9.003, 7.328], [-10.12, -3.011, 7.328], [-11.259, -6.007, 7.328], [-5.611, -3.011, 7.328], [-16.907, -9.003, 7.328], [-4.471, -0.015, 7.328], [-14.649, -8.147, 8.339], [-9.001, -5.151, 8.339], [-10.14, -8.147, 8.339], [-7.862, -2.155, 8.339], [-2.213, 0.842, 8.339], [-3.353, -2.155, 8.339], [-12.387, -7.292, 9.342], [-6.739, -4.296, 9.342], [-11.248, -4.296, 9.342], [-5.6, -1.3, 9.342], [-13.527, -10.288, 9.342], [-4.46, 1.696, 9.342], [-11.28, -9.403, 10.324], [-8.982, -3.491, 10.327], [-10.124, -6.442, 10.377], [-4.483, -3.427, 10.353], [-15.801, -9.417, 10.301], [-3.37, -0.418, 10.359], [-13.522, -8.543, 11.224], [-7.827, -5.678, 11.356], [-12.357, -5.636, 11.314], [-6.689, -2.58, 11.287], [-1.11, 0.424, 11.299], [-5.581, 0.468, 11.33], [-12.484, -10.668, 12.205], [-10.042, -4.794, 12.386], [-11.292, -7.766, 12.347], [-5.563, -4.813, 12.243], [-3.323, 1.366, 12.303], [-4.521, -1.644, 12.348], [-13.724, -7.027, 13.217], [-7.694, -3.919, 13.074], [-9.049, -7.171, 13.234], [-6.833, -0.73, 13.188], [-14.599, -9.681, 13.072], [-2.271, -0.79, 13.227], [-11.847, -0.53, 15.358], [-11.163, -3.184, 15.15], [-13.944, -2.983, 15.061], [-13.273, -5.742, 15.32], [-15.958, -5.638, 14.996], [-15.371, -8.376, 15.117], [-18.149, -8.206, 15.115], [-17.573, -11.031, 15.037], [-20.345, -10.748, 15.291], [-19.645, -13.349, 15.463], [-8.938, -0.925, 15.006], [-7.287, -2.474, 17.662], [-10.071, -2.149, 17.572], [-12.859, -1.886, 17.579], [-12.206, -4.571, 17.556], [-14.965, -4.339, 17.508], [-14.351, -7.112, 17.538], [-17.077, -6.855, 17.462], [-16.467, -9.619, 17.517], [-19.205, -9.32, 17.546], [-18.583, -12.013, 17.614], [-21.433, -11.784, 17.625], [-11.707, -0.699, 19.982], [-11.104, -3.422, 19.982], [-13.869, -3.15, 19.982], [-13.266, -5.874, 19.982], [-16.031, -5.602, 19.982], [-15.428, -8.325, 19.982], [-18.193, -8.053, 19.982], [-17.589, -10.776, 19.982], [-20.355, -10.504, 19.982], [-19.751, -13.228, 19.982], [-8.942, -0.971, 19.982], [-7.257, -2.469, 22.312], [-10.023, -2.197, 22.312], [-12.788, -1.924, 22.312], [-12.185, -4.648, 22.312], [-14.95, -4.376, 22.312], [-14.346, -7.1, 22.312], [-17.112, -6.827, 22.312], [-16.508, -9.551, 22.312], [-19.274, -9.278, 22.312], [-18.67, -12.002, 22.312], [-21.436, -11.73, 22.312]]}, "structure_relaxed_by_DFT": {"cell_angstrom": [[-3.369, 2.996, 0.0], [-13.575, -11.984, 0.0], [0.0, 0.0, 27.812]], "elements": ["Si", "Si", "Si", "Si", "Si", "Si", "W", "W", "W", "W", "W", "W", "Si", "Si", "Si", "Si", "Si", "Si", "Si", "Si", "Si", "Si", "Si", "Si", "W", "W", "W", "W", "W", "W", "Si", "Si", "Si", "Si", "Si", "Si", "Si", "Si", "Si", "Si", "Si", "Si", "W", "W", "W", "W", "W", "W", "Si", "Si", "Si", "Si", "Si", "Si", "Ta", "Ta", "Ta", "Ta", "Ta", "Ta", "Ta", "Ta", "Ta", "Ta", "Ta", "Ta", "Ta", "Ta", "Ta", "Ta", "Ta", "Ta", "Ta", "Ta", "Ta", "Ta", "Ta", "Ta", "Ta", "Ta", "Ta", "Ta", "Ta", "Ta", "Ta", "Ta", "Ta", "Ta", "Ta", "Ta", "Ta", "Ta", "Ta", "Ta", "Ta", "Ta", "Ta", "Ta"], "positions_angstrom": [[-12.332, -10.742, 5.5], [-10.053, -4.75, 5.5], [-11.192, -7.746, 5.5], [-5.544, -4.75, 5.5], [-3.265, 1.242, 5.5], [-4.405, -1.754, 5.5], [-13.482, -6.877, 6.45], [-7.833, -3.881, 6.45], [-8.973, -6.877, 6.45], [-6.694, -0.885, 6.45], [-14.621, -9.873, 6.45], [-2.185, -0.885, 6.45], [-12.398, -9.003, 7.328], [-10.12, -3.011, 7.328], [-11.259, -6.007, 7.328], [-5.611, -3.011, 7.328], [-16.907, -9.003, 7.328], [-4.471, -0.015, 7.328], [-14.649, -8.147, 8.339], [-9.001, -5.151, 8.339], [-10.14, -8.147, 8.339], [-7.862, -2.155, 8.339], [-2.213, 0.842, 8.339], [-3.353, -2.155, 8.339], [-12.387, -7.292, 9.342], [-6.739, -4.296, 9.342], [-11.248, -4.296, 9.342], [-5.6, -1.3, 9.342], [-13.527, -10.288, 9.342], [-4.46, 1.696, 9.342], [-11.276, -9.399, 10.319], [-8.984, -3.489, 10.314], [-10.133, -6.442, 10.366], [-4.48, -3.43, 10.346], [-15.797, -9.419, 10.286], [-3.37, -0.422, 10.351], [-13.546, -8.53, 11.223], [-7.846, -5.671, 11.352], [-12.378, -5.636, 11.322], [-6.702, -2.588, 11.3], [-1.126, 0.438, 11.292], [-5.594, 0.473, 11.337], [-12.496, -10.66, 12.18], [-10.07, -4.78, 12.366], [-11.315, -7.746, 12.359], [-5.588, -4.812, 12.224], [-3.331, 1.391, 12.293], [-4.54, -1.635, 12.346], [-13.754, -7.016, 13.222], [-7.716, -3.937, 13.065], [-9.067, -7.112, 13.195], [-6.877, -0.748, 13.167], [-14.617, -9.688, 13.047], [-2.28, -0.781, 13.209], [-11.899, -0.466, 15.31], [-11.21, -3.153, 15.138], [-13.958, -2.974, 15.052], [-13.257, -5.727, 15.291], [-15.957, -5.676, 14.957], [-15.378, -8.424, 15.103], [-18.129, -8.227, 15.089], [-17.566, -11.049, 15.023], [-20.318, -10.772, 15.264], [-19.629, -13.344, 15.418], [-8.974, -0.903, 14.98], [-7.285, -2.469, 17.655], [-10.082, -2.143, 17.548], [-12.87, -1.873, 17.577], [-12.22, -4.579, 17.568], [-14.974, -4.366, 17.502], [-14.347, -7.113, 17.545], [-17.071, -6.865, 17.458], [-16.464, -9.611, 17.516], [-19.198, -9.324, 17.547], [-18.576, -12.03, 17.615], [-21.424, -11.789, 17.603], [-11.704, -0.699, 19.918], [-11.1, -3.423, 19.918], [-13.866, -3.151, 19.918], [-13.262, -5.874, 19.918], [-16.028, -5.602, 19.918], [-15.424, -8.326, 19.918], [-18.19, -8.053, 19.918], [-17.586, -10.777, 19.918], [-20.352, -10.505, 19.918], [-19.748, -13.228, 19.918], [-8.938, -0.972, 19.918], [-7.254, -2.47, 22.248], [-10.019, -2.197, 22.248], [-12.785, -1.925, 22.248], [-12.181, -4.649, 22.248], [-14.947, -4.376, 22.248], [-14.343, -7.1, 22.248], [-17.109, -6.828, 22.248], [-16.505, -9.551, 22.248], [-19.271, -9.279, 22.248], [-18.667, -12.003, 22.248], [-21.433, -11.73, 22.248]]}, "notes_on_the_results": {"warnings": ["By PET-MAD's energies of known phases, these two would react, by 0.41 eV an atom. This is their contact before any new phase has grown."]}, "run_times": ["search of a film's placings with PET-MAD (98 atoms): 64 s on 16 vCPUs (AMD EPYC).", "r²SCAN+rVV10 relaxation of a slab, 5 runs (44 to 98 atoms): 41 to 241 s each on 16 vCPUs (AMD EPYC)."]}